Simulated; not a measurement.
{"formula": "K3EuV2O8", "space_group": "P2_1/m", "property": "lattice thermal conductivity", "of": {"temperature_K": 600}, "method": {"name": "the phonons' Boltzmann equation with three-phonon, four-phonon and isotope scattering but none by spins, and wave-like tunnelling between branches, on forces from r²SCAN", "program": "The DFT code, phono3py 4.13 and FourPhonon 1.3, with our own scripts for the force constants", "known_error": "In our tests near 300 K, some in PBEsol, crystals that were too anharmonic for this method or had imaginary modes came out at 0.3 to 4 times the measured value."}, "notes": ["The crystal is taken as perfectly ordered, and any mixing of its elements on one kind of site, as in a solid solution, would usually lower the conductivity, and greatly if their masses differ widely.", "The forces are those of the ferromagnetic state that was calculated, at 0 K. Heat that the spins carry is left out, and so is their scattering of phonons. That scattering would lower the lattice's part, above all where the spins are disordered. In our test at 300 K, MnF₂, MnO and MnTe, and NiO and Fe₂O₃ with a U, came out at 0.7 to 1.4 times their measured conductivities, but Cr₂O₃ at 3.4 times.", "An element's sites are numbered in the order in which the structure lists them.", "Wavevectors q are in the reciprocal axes of the conventional cell.", "The remaining notes are on the crystal's structure and ground state.", "r²SCAN puts Eu's filled 4f levels too high, which narrows the gap of a compound of divalent Eu or closes it, and its volume can be 5% too small. It also binds trivalent Eu too weakly, by about 0.6 eV for each Eu atom beyond its usual error, in our test against measurement.", "Beside the open 4f shell of trivalent Ce, Eu or Yb, the gap in r²SCAN usually opens at the 4f levels, and was 4 to 8 times too narrow in our tests on five oxides.", "r²SCAN can choose the wrong magnetic order, or give one to a crystal that really has none."], "caution": "Some of these results are doubtful; see the notes after them.", "structure": {"cell": {"a": 7.498, "b": 5.94, "c": 9.831, "beta": 90.68}, "sites": [["K", "2e", 0.0027, 0.25, 0.192], ["K", "2e", 0.313, 0.25, 0.9198], ["K", "2e", 0.8638, 0.25, 0.5825], ["Eu", "2e", 0.5082, 0.25, 0.2874], ["V", "2e", 0.312, 0.25, 0.5753], ["V", "2e", 0.7405, 0.25, 0.9097], ["O", "2e", 0.2031, 0.25, 0.4222], ["O", "2e", 0.5296, 0.25, 0.5327], ["O", "2e", 0.6669, 0.25, 0.0747], ["O", "2e", 0.9635, 0.25, 0.9071], ["O", "4f", 0.2607, 0.0138, 0.6684], ["O", "4f", 0.3375, 0.5128, 0.1725]], "relaxed_in": "r²SCAN", "starting_structure": "a calculated one from the Materials Project"}, "values": {"conductivity_W_per_m_K": null}, "ground_state": {"method": "r²SCAN", "program": "dft", "energy_above_hull_meV_per_atom": 0, "magnetic_order": "ferromagnetic", "kind_of_order_is_decided_in_this_method": false}, "notes_on_the_results": {"notes": ["The conductivity isn't settled, since at 600 K the calculated widths of its phonons are on average 27.9% of their frequencies, counting none as over 100%, and we trust this perturbation theory only up to 8%. Without four-phonon scattering, whose calculated rates are unsure once they are so high, the mean width would be 9.7%. The fitted force constants give no imaginary phonon.", "The solution itself came to 0.65 W/(m K), as a mean over directions. That and the figures below may be far off, and count as no values. In our tests, crystals that were too anharmonic mostly came out at 0.4 to 0.9 times their measured conductivities, but CuI at 4 times. The force constants were fitted to the forces in 70 randomly displaced supercells, with Born charges found by perturbation theory with PBEsol+U, on the crystal as relaxed in that, with a U of 8.8 eV on Eu and 2.4 eV on V.", "By direction, the solution came to 0.60 W/(m K) along a, 0.69 along b and 0.66 along c.", "The heat capacity is 2.45 MJ/(m³ K). In displacements as large as classical thermal motion's, the cubic forces are 23% of the harmonic ones. The strongest bonds set that figure, which says little of a loosely held atom. Over all the modes, most of which carry little heat, the phonons' widths are on average 27.9% of their frequencies, and would be 9.7% without four-phonon scattering. Four-phonon collisions make 54% of the scattering of those that carry the heat.", "Half of the heat is carried by phonons below 101 cm⁻¹, and nine tenths below 790, in a spectrum that reaches 931 and whose widest gap runs from 432 to 754. Half is carried by free paths of over 0.25 nm, in modes that hold 5.2% of the heat capacity. Half is carried by phonons that are faster than 1.3 km/s, and half by those that live longer than 0.22 ps. These medians follow whichever modes still carry the heat, so more scattering can raise them.", "By frequency, in steps of 100 cm⁻¹ from zero, the shares of the heat are 50, 17, 6, 12, 3, 0, 0, 4 and 8%, with 1% above 900. By branch, counted from the lowest at each wavevector, the first 6 carry 7, 21, 7, 3, 1 and 1%, and the other 78 together 59%.", "These are the 8 modes with the largest shares of the heat on this mesh of 175 wavevectors, each with its number of equivalent wavevectors, its frequency, speed and lifetime, and their joint share: branch 2 at q = (0, 1/7, 1/5), ×4, 31 cm⁻¹, 2.9 km/s, 1.3 ps, 3.9%; branch 2 at q = (0, 1/7, 0), ×2, 19 cm⁻¹, 2.5 km/s, 3.0 ps, 3.9%; branch 2 at q = (0, 0, 1/5), ×2, 16 cm⁻¹, 2.4 km/s, 3.9 ps, 3.9%; branch 2 at q = (1/5, 0, 0), ×2, 20 cm⁻¹, 2.3 km/s, 1.6 ps, 2.1%; branch 1 at q = (1/5, 0, 0), ×2, 18 cm⁻¹, 1.6 km/s, 2.0 ps, 1.3%; branch 3 at q = (0, 0, 1/5), ×2, 36 cm⁻¹, 5.1 km/s, 0.27 ps, 1.2%; branch 7 at q = (0, 0, 2/5), ×2, 70 cm⁻¹, 4.3 km/s, 0.43 ps, 1.1%; branch 2 at q = (1/5, 0, −1/5), ×2, 32 cm⁻¹, 2.9 km/s, 0.68 ps, 1.0%. The modes nearest Γ also stand for the longer waves that the mesh misses, so their shares, and those of the lowest frequencies, depend on the mesh. The four-phonon rates are sampled at random, so the lifetime and share of a mode that is scattered mostly that way can be far off.", "It would be 31% higher without four-phonon scattering, the same with one isotope of each element, and the same by relaxation times, which treat every collision as resisting the flow. Tunnelling between modes gives 85% of it, or 0.56 W/(m K), which is left out of the shares of the heat above. In grains of 100 nm, whose walls scatter every phonon, it is 0.65 W/(m K), or 100% as much. That includes 0.56 W/(m K) of tunnelling, which was calculated again with the walls' scattering added to the modes' widths. Of the heat in those grains, tunnelling aside, half is carried below 106 cm⁻¹ and nine tenths below 791, and the lowest three branches carry 35%. With tunnelling, the conductivity within such a grain is 0.60 W/(m K) along a, 0.69 along b and 0.66 along c. Tunnelling isn't calculated again for the mean values without four-phonon scattering and with one isotope of each element, but is held at 0.56 W/(m K).", "By the fitted force constants, the lowest optical mode at Γ is 42 cm⁻¹, moving the atoms mostly along b, with 69% of its kinetic energy on O (37% on O2 and 24% on O5), 12% on K and 11% on V; and the lowest mode of the waves that double the cell, at q = (0, 0, 1/2), is 24 cm⁻¹, moving the atoms mostly along b, with 42% of its kinetic energy on Eu, 32% on O (15% on O4), 15% on V (12% on V2) and 11% on K (10% on K2). Under 40 cm⁻¹ the fit can be off by tens of cm⁻¹, and can hide a weak instability. A mode can be low because its atoms are heavy, so these shares needn't show which atom is held most loosely.", "At 600 K its phonons are strongly damped. Heat then also shifts their frequencies, which is left out, and can change the value by a third or more. The widths and the four-phonon share may be too high, and the conductivity too low, since the crystal has stiff bonds, with phonons up to 931 cm⁻¹, and where such bonds swing, as in a molecular ion, this method can overstate four-phonon scattering.", "A separate calculation of its harmonic spectrum, by frozen waves, found no imaginary mode at its own wavevectors.", "The remaining notes are on the crystal's structure and ground state.", "Learned potentials relaxed some other structures of this formula and put them higher, and DFT didn't calculate them, so one may still be lower.", "Its Eu has a moment of about 6 μB, which marks it as trivalent, or nearly so. The real trivalent ion has no moment in its ground state, since its orbital moment, which is left out here, cancels its spin. r²SCAN also puts its one empty majority-spin 4f level at or just above the Fermi level, which closes any real gap or makes it far too narrow.", "The magnetic order is undecided, since the lowest states are too close to rank with confidence.", "The gap depends on the order: in r²SCAN and on the same k-points, another state, with opposed spins and no net moment, has a gap that is 0.09 eV wider."]}, "run_times": {"this_property": ["Drawing of randomly displaced supercells: 5 s on 4 vCPUs (Intel Xeon).", "r²SCAN single point, 74 runs (spin-polarised): from 32 s (112 atoms, 4 k-points) to 8.6 min (140 atoms, 9 k-points) on 16 vCPUs, summing to 3.0 h.", "PBEsol+U single point, 3 runs (28 atoms, spin-polarised): from 18 s (24 k-points) to 2.6 min (90 k-points) on 4 vCPUs (Intel Xeon), summing to 3.5 min.", "PBEsol+U search for the lowest filling of the orbitals (28 atoms, 8 k-points, spin-polarised, light settings): 4.2 min on 4 vCPUs (Intel Xeon 6975P-C).", "PBEsol+U relaxation (28 atoms, 24 k-points, spin-polarised, 6 steps): 2.0 min on 4 vCPUs (Intel Xeon 6975P-C).", "PBEsol+U single point with band energies (28 atoms, 90 k-points, bands at 74 k-points, spin-polarised): 27 s on 16 vCPUs (AMD EPYC).", "PBEsol+U single point with band energies (28 atoms, 90 k-points, bands at 40 k-points, spin-polarised): 3.0 min on 4 vCPUs (Intel Xeon Platinum 8124M).", "PBEsol+U DFPT permittivity and Born charges with their ground state (28 atoms, 36 k-points, 144-point k-mesh for the field's response in a reduced basis, spin-polarised): 14 min on 16 vCPUs (Intel Xeon).", "phono3py and FourPhonon, phonon Boltzmann transport with three-phonon scattering and randomly sampled four-phonon processes, after a fit of force constants to given forces (28 atoms, 175 three-phonon q-points): 8.6 min on 16 vCPUs (AMD EPYC).", "Together these used 55 vCPU-hours."]}}